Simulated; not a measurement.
{"formula": "NaSbTe2", "space_group": "R-3m", "property": "electric field gradients and quadrupole couplings", "method": {"name": "r²SCAN+rVV10", "program": "dft", "known_error": "In our tests on 74 crystals, 83 quadrupole couplings of various elements lay typically 10% from the measured ones, and within 25% four times in five, though small ones can be far off."}, "notes": ["The gradients are for atoms at rest. Vzz is the tensor's principal value of largest size. A coupling is the size of eQVzz/h, for the isotope's tabulated quadrupole moment Q (Stone, IAEA, INDC(NDS)-0833, 2021).", "Spin–orbit coupling is left out, which can move the gradients at and beside Sb and Te. In our tests it moved some heavy elements' by next to nothing, and Bi's in Bi₂Se₃ by over half.", "The remaining notes are on the crystal's structure and ground state.", "Without spin–orbit coupling, a narrow gap in r²SCAN+rVV10 of a compound of Sb, Te, Hg or Tl can be too wide as well as too narrow.", "With spin–orbit coupling a gap in r²SCAN+rVV10 is usually too narrow, so it needn't be nearer the real one than the gap without."], "structure": {"cell": {"a": 4.373, "c": 22.466}, "sites": [["Na", "3a", 0, 0, 0], ["Sb", "3b", 0, 0, 0.5], ["Te", "6c", 0, 0, 0.2452]], "relaxed_in": "r²SCAN+rVV10", "starting_structure": "a calculated one from the Materials Project"}, "values": {"sites": {"Na": {"Vzz_1e21_V_per_m2": -0.157, "asymmetry": 0.0, "isotope": "23Na", "quadrupole_coupling_size_MHz": 0.395, "highest_NQR_line_MHz": 0.198}, "Sb": {"Vzz_1e21_V_per_m2": 1.72, "asymmetry": 0.0, "Vzz_axis": "along c", "isotope": "121Sb", "quadrupole_coupling_size_MHz": 22.6, "highest_NQR_line_MHz": 6.77}, "Te": {"Vzz_1e21_V_per_m2": -0.62, "asymmetry": 0.0}}}, "ground_state": {"method": "r²SCAN+rVV10", "program": "dft", "energy_above_hull_meV_per_atom": 0, "magnetic_order": "none"}, "notes_on_the_results": {"notes": ["By Löwdin's projections, Sb's p orbital along the axis of Vzz holds 0.86 electrons, and the two across it 0.88 each on average. These counts move charge from anions to cations, so they compare only between sites with like neighbours, and to about 0.03 electron. In our tests an imbalance of under 0.2 electron followed the gradient poorly."]}, "run_times": {"this_property": ["r²SCAN+rVV10 single point with electric field gradients (4 atoms, 338 k-points): 11 s on 4 vCPUs (Intel Xeon).", "r²SCAN+rVV10 single point (4 atoms, 338 k-points): 11 s on 4 vCPUs (Intel Xeon).", "Together these used 88 vCPU-seconds."]}}